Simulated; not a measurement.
{"formula": "MnGeO3", "space_group": "C2/c", "property": "effective masses", "method": {"name": "r²SCAN+U without spin–orbit coupling or phonons, as the bare bands' conductivity masses, averaged over each edge's carriers at 300 K", "program": "The DFT code and BoltzTraP2 26.3.1"}, "notes": ["A carrier's mass is the harmonic mean over directions.", "The distance to the next band is the least at one k-point, among the states within 0.1 eV of the edge.", "The moments are held in their order, which a real crystal may have lost at 300 K. Another order, even of nearly the same energy, can halve or double a heavy mass.", "These masses can depend strongly on the U, and with the same U two codes differed by a quarter in one of our tests. Real carriers in such a crystal may hop as small polarons, which are left out.", "Coordinates of k are in the reciprocal axes of the conventional cell.", "The remaining notes are on the crystal's structure and ground state.", "In our tests on oxides of divalent Mn or Ni, the gap in r²SCAN with a U was mostly too narrow, by up to 1.8 eV.", "r²SCAN+U can choose the wrong magnetic order, or give one to a crystal that really has none."], "caution": "Some of these results are doubtful; see the notes after them.", "values": {"electron_mass_mₑ": 0.37, "electron_masses_by_direction_mₑ": {"at 2° from the normal to the ab plane": 0.34, "at 2° from a": 0.38, "along b": 0.4}, "electron_density_of_states_mass_mₑ": 0.36, "effective_density_of_conduction_states_at_300_K_per_cm3": 5.5e+18, "conduction_bottom_at": "Γ", "distance_to_the_next_conduction_band_of_its_spin_eV": 2.07, "hole_mass_mₑ": 3.5, "hole_masses_by_direction_mₑ": {"along b": 2.4, "at 37° from the normal to the bc plane": 3.1, "at 37° from c": 8.0}, "hole_density_of_states_mass_mₑ": 3.7, "effective_density_of_valence_states_at_300_K_per_cm3": 1.8e+20, "valence_top_at": "zone-boundary point k = (1, 0, −0.5)", "distance_to_the_next_valence_band_of_its_spin_eV": 0.07}, "structure": {"cell": {"a": 9.942, "b": 9.283, "c": 5.272, "beta": 101.61}, "sites": [["Mn", "4e", 0, 0.0955, 0.25], ["Mn", "4e", 0, 0.7239, 0.25], ["Ge", "8f", 0.2018, 0.4082, 0.2823], ["O", "8f", 0.1194, 0.0918, 0.6421], ["O", "8f", 0.1198, 0.2617, 0.1233], ["O", "8f", 0.1434, 0.4376, 0.5807]], "relaxed_in": "r²SCAN+U (U = 1.7 eV on Mn)", "starting_structure": "a calculated one from the Materials Project"}, "ground_state": {"method": "r²SCAN+U", "program": "dft", "energy_above_hull_meV_per_atom": 0, "magnetic_order": "antiferromagnetic"}, "notes_on_the_results": {"on_the_method": {"known_error": "We have no test on magnets or on bands as narrow as its holes', whose masses depend strongly on the functional and the U, and whose real carriers often hop as small polarons."}}, "run_times": {"this_property": ["r²SCAN+U single point with band energies, 6 runs (20 atoms, 180 k-points, spin-polarised): from 37 s (bands at 41 k-points) to 2.5 min (bands at 320 k-points) on 16 vCPUs, summing to 7.9 min.", "BoltzTraP2, band interpolation and Boltzmann transport (20 atoms, 8 bands, 516 irreducible k-points): 40 s on 4 vCPUs (Intel Xeon).", "Together these used 2.2 vCPU-hours."]}}